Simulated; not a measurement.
{"formula": "Ba6Ga2I3Br", "space_group": "C2/m", "property": "magnetic ground state among collinear orders", "method": {"name": "r²SCAN+rVV10", "program": "dft", "known_error": "On oxides and halides that come out as metals without a U in our tests, it told rightly whether a magnet has a net moment or is an antiferromagnet in 25 of 44, and gave moments to 32 of 38 that have no magnetic order. Its competing phases and elements may have used any of our builds. Put on one zero, their energies agreed within 0.13 meV per atom in nine of ten, but about one magnetic run in fifty ended in another state."}, "notes": ["The moments are spins alone, and a site's is that within a sphere whose radius is about 0.4 of its atom's shortest bond.", "A label such as Ba1 counts that element's sites, in the structure's order.", "The values with spin–orbit coupling rest on a further run, with no atom moved and the spins started along c. All the others leave it out.", "Without a U, r²SCAN+rVV10 can turn an insulating oxide or halide with moments into a metal.", "r²SCAN+rVV10 can give a metal moments that are too large, or that the real one lacks, and can choose the wrong order."], "caution": "Some of these results are doubtful; see the notes after them.", "values": {"magnetic_order": "ferrimagnetic", "kind_of_order_is_decided_in_this_method": false, "net_moment_μB_per_formula_unit": 0.18, "magnetisation_T": 0.004, "site_moments_μB": {"Ba1": [0.05, -0.05], "Ba2": [0.05, -0.05, 0.01, -0.01], "Ga": [0.32, -0.28]}, "spin_polarisation_at_fermi_level_percent": -22, "with_spin_orbit": {"sizes_of_spin_moments_μB": {"Ga": 0.3}, "net_spin_moment_μB_per_formula_unit": 0.21}, "without_it_on_the_same_k_points": {"sizes_of_spin_moments_μB": {"Ga": 0.3}, "net_spin_moment_μB_per_formula_unit": 0.21}, "list_of_orders": [{"order": "the ground state's order (spins opposed in half of the Ga–Ga pairs at 4.80 Å, none at 4.86 Å and half at 8.82 Å)", "energy_meV_per_magnetic_atom": -3.8}, {"order": "spins opposed in none of the Ga–Ga pairs at 4.80 Å, all at 4.86 Å and all at 8.82 Å", "energy_meV_per_magnetic_atom": -2.5}, {"order": "spins opposed in none of the Ga–Ga pairs at 4.80 Å, all at 4.86 Å and none at 8.82 Å", "energy_meV_per_magnetic_atom": -2.4}, {"order": "parallel spins", "energy_meV_per_magnetic_atom": 0}, {"order": "spins opposed in all of the Ga–Ga pairs at 4.80 Å, none at 4.86 Å and none at 8.82 Å", "energy_meV_per_magnetic_atom": 7.4}]}, "structure": {"cell": {"a": 8.376, "b": 14.443, "c": 8.842, "beta": 108.26}, "sites": [["Ba", "4i", 0.2268, 0, 0.2164], ["Ba", "8j", 0.2458, 0.328, 0.2228], ["Ga", "4g", 0, 0.1689, 0], ["I", "2c", 0, 0, 0.5], ["I", "4h", 0, 0.3402, 0.5], ["Br", "2b", 0, 0.5, 0]], "relaxed_in": "r²SCAN+rVV10", "starting_structure": "a calculated one from the Alexandria database"}, "ground_state": {"method": "r²SCAN+rVV10", "program": "dft", "energy_above_hull_meV_per_atom": 38}, "notes_on_the_results": {"notes": ["Another order lies about as low in the rougher runs, and the net moment is small, so the kind of order isn't decided.", "By their coarse meshes of k-points, the list's energies can be several meV off.", "The polarisation is averaged over about 0.1 eV, and is negative since it favours the minority spin.", "Spins are opposed in half of the Ga–Ga pairs at 4.80 Å and in none at 4.88 Å.", "This is the lowest state found from 11 collinear starts. The list's distances and energies, per Ga, are from rougher runs with fewer k-points, on the structure relaxed from parallel spins. With the two compared states relaxed and with the full k-points, this state lies 10.9 meV per Ga below parallel spins. The list leaves out further states, from +3.0 up.", "In its magnetic order, a distortion strains the crystal by up to 0.2% and shifts atoms by up to 0.05 Å, which is averaged out in the structure that is given."]}}